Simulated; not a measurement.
{"formula": "RbBiZn2Br8", "space_group": "R-3", "property": "spin–orbit splittings at the band edges", "method": {"name": "r²SCAN with spin–orbit coupling", "program": "dft", "known_error": "In our tests on 11 semiconductors with no atom heavier than tellurium, r²SCAN's split-off energies were typically 5% under the measured ones (in Carrier and Wei, arXiv:cond-mat/0403409), while its gaps are usually too narrow, and its spin splittings have had only one test against measurement (Sakano et al., arXiv:1205.3005)."}, "notes": ["The bands, and so the gap, were made self-consistent with spin–orbit coupling, with no atom moved.", "The crystal has an inversion, which with time reversal keeps every level twofold, so no band's spins are split.", "Coordinates of k are in the reciprocal axes of the conventional cell.", "The remaining notes are on the crystal's structure and ground state.", "Without spin–orbit coupling, the gap in r²SCAN+rVV10 of a compound of Pb, Bi or Po can be far wider than the real one, as it is in PbTe and Bi₂Te₃.", "With spin–orbit coupling a gap in r²SCAN+rVV10 is usually too narrow, so it needn't be nearer the real one than the gap without."], "structure": {"cell": {"a": 6.731, "c": 28.974}, "sites": [["Rb", "3a", 0, 0, 0], ["Bi", "3b", 0, 0, 0.5], ["Zn", "6c", 0, 0, 0.2533], ["Br", "6c", 0, 0, 0.3334], ["Br", "18f", 0.0058, 0.3162, 0.8906]], "relaxed_in": "r²SCAN+rVV10", "starting_structure": "a calculated one from the Alexandria database"}, "values": {"r²SCAN_gap_without_the_coupling_eV": 2.99, "r²SCAN_gap_with_the_coupling_eV": 2.09, "valence_top_at": "near k = (0.33, 0.33, 0)", "conduction_bottom_at": "zone-boundary point k = (0, 0, 1.5)", "valence_spin_splitting_meV": 0, "valence_spin_splitting_coefficient_α_eV_Å": 0, "conduction_spin_splitting_meV": 0, "conduction_spin_splitting_coefficient_α_eV_Å": 0}, "ground_state": {"method": "r²SCAN+rVV10", "program": "dft", "energy_above_hull_meV_per_atom": 33, "magnetic_order": "none"}, "notes_on_the_results": {"notes": ["Without the coupling, the conduction edge at the zone-boundary point k = (0, 0, 1.5) has three levels within 333 meV. With it, the second pair of levels there lies 1.43 eV higher than the first, and the third 1.79 eV higher. The closest fit to one threefold level has a split-off energy of 1.58 eV. That doesn't count as a value, since levels so far apart may be unrelated, and fit by chance.", "Without the coupling, the valence edge isn't a threefold level that lies clear of the other bands, so it gets no split-off energy."]}, "run_times": {"this_property": ["r²SCAN single point, 2 runs (12 atoms): 9 s (32 k-points) and 14 s (108 k-points) on 4 vCPUs (Intel Xeon).", "r²SCAN single point with band energies (12 atoms, 32 k-points, bands at 52 k-points): 10 s on 16 vCPUs (Intel Xeon).", "r²SCAN single point with band energies, 2 runs (12 atoms, 32 k-points): 19 s (bands at 33 k-points) and 19 s (bands at 30 k-points) on 4 vCPUs (Intel Xeon).", "r²SCAN+SOC single point with band energies (12 atoms, 32 k-points, with a search for the band edges over many further k-points): 5 s on 16 vCPUs (AMD EPYC).", "Together these used 8.1 vCPU-minutes."]}}